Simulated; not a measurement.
{"formula": "CsSrScF6", "space_group": "Imma", "property": "effective masses", "method": {"name": "r²SCAN without spin–orbit coupling or phonons, as the bare bands' conductivity masses, averaged over each edge's carriers at 300 K", "program": "The DFT code and BoltzTraP2 26.3.1"}, "notes": ["A carrier's mass is the harmonic mean over directions.", "The distance to the next band is the least at one k-point, among the states within 0.1 eV of the edge.", "A density-of-states mass gives the effective density of states at 300 K, and can lie under the conductivity mass where a band isn't parabolic.", "Values are capped at 50 mₑ. A heavier mass is only rough, and the interpolation's noise can make it far too light.", "Coordinates of k are in the reciprocal axes of the conventional cell.", "The remaining notes are on the crystal's structure and ground state.", "The gap of a halide in r²SCAN is typically 25 to 35% too narrow, by our tests."], "caution": "Some of these results are doubtful; see the notes after them.", "structure": {"cell": {"a": 7.801, "b": 8.119, "c": 10.629}, "sites": [["Cs", "4e", 0, 0.25, 0.6011], ["Sr", "4a", 0, 0, 0], ["Sc", "4c", 0.25, 0.25, 0.25], ["F", "4e", 0, 0.25, 0.194], ["F", "4e", 0, 0.25, 0.8877], ["F", "16j", 0.2277, 0.0766, 0.3818]], "relaxed_in": "r²SCAN", "starting_structure": "a calculated one from the Alexandria database"}, "values": {"electron_mass_mₑ": 3.3, "electron_masses_by_direction_mₑ": {"along a": 2.2, "along c": 3.8, "along b": 5.4}, "electron_density_of_states_mass_mₑ": 2.5, "effective_density_of_conduction_states_at_300_K_per_cm3": 1e+20, "conduction_bottom_at": "Γ", "distance_to_the_next_conduction_band_eV": 0.0, "hole_mass_mₑ": 7.5, "hole_masses_by_direction_mₑ": {"along b": 2.5, "along c": "over 50", "along a": "over 50"}, "hole_density_of_states_mass_mₑ": 14, "effective_density_of_valence_states_at_300_K_per_cm3": 1.3e+21, "valence_top_at": "zone-boundary point k = (0, 0, 1)", "distance_to_the_next_valence_band_eV": 0.01}, "ground_state": {"method": "r²SCAN", "program": "dft", "energy_above_hull_meV_per_atom": 51, "magnetic_order": "none"}, "notes_on_the_results": {"notes": ["The valence band comes within 0.02 eV of its top at Γ too.", "Holes, whose edge lies at the zone-boundary point k = (0, 0, 1): 2.52 mₑ along b, 340 along c and 670 along a, with a harmonic mean of 7.49. Their band comes within 0.02 eV of that edge at Γ, where the gap counts as direct. Their density-of-states mass, with all bands and valleys, is 14.2 mₑ. At the edge's own wavevector, the next band lies 0.11 eV lower. Among the states within 0.1 eV of the edge, that vertical distance falls to about 0.01 eV."], "on_the_method": {"known_error": "We have no test on bands as narrow as its electrons' and holes', whose masses depend strongly on the functional, and whose real carriers often hop as small polarons."}}, "run_times": {"this_property": ["r²SCAN single point with band energies, 4 runs (18 atoms, 3×3×3 k-mesh): from 7 s (bands at 38 k-points) to 23 s (bands at 320 k-points) on 16 vCPUs, summing to 61 s.", "r²SCAN single point with band energies (18 atoms, 3×3×3 k-mesh, bands at 9 k-points): 11 s on 4 vCPUs (Intel Xeon).", "BoltzTraP2, band interpolation and Boltzmann transport (18 atoms, 12 bands, 209 irreducible k-points): 7 s on 4 vCPUs (Intel Xeon).", "Together these used 17 vCPU-minutes."]}}